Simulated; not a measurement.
{"formula": "Mg2PtSi", "space_group": "P6_3/mmc", "property": "pair of antisites", "of": {"defect": "Mg and Si on each other's sites", "charge": 0}, "method": {"name": "r²SCAN supercell, relaxed in a fixed cell", "program": "dft", "known_error": "It wasn't checked against measurement; in our tests larger cells changed it by up to 0.52 eV, and may change it by more where the two atoms aren't neighbours or leave their sites."}, "notes": ["Two nearby atoms of unlike elements, from among Mg, Pt and Si, were exchanged in a supercell of 56 atoms that repeats every 9.5 Å, and all atoms were relaxed in the fixed cell.", "The values leave out spin–orbit coupling."], "structure": {"cell": {"a": 4.274, "c": 8.521}, "sites": [["Mg", "4f", "1/3", "2/3", 0.5848], ["Pt", "2c", "1/3", "2/3", 0.25], ["Si", "2b", 0, 0, 0.25]], "relaxed_in": "r²SCAN", "starting_structure": "a measured one from the Crystallography Open Database"}, "values": {"energy_to_exchange_two_nearby_atoms_eV": 1.29}, "ground_state": {"method": "r²SCAN", "program": "dft", "energy_above_hull_meV_per_atom": 0, "magnetic_order": "none"}, "notes_on_the_results": {"notes": ["The cheapest pair is Mg–Si (2.84 Å), whose exchange takes 1.29 eV.", "The mean distance to the atoms that were nearest to each site goes from 2.84 to 2.78 Å with Si on Mg's site (5 Mg, 4 Pt and 2 Si, which end at 2.59 to 3.48 Å) and from 2.47 to 2.60 Å with Mg on Si's site (3 Pt). Those atoms are each site's nearest before the swap, and needn't be so afterwards.", "A learned potential (PET-OMat) gave DFT its first guesses, and found no other low minimum by pushing the atoms around this pair, leaving aside any in which it goes back. Also relaxed: Pt–Si (2.47 Å), 0.70 eV higher. That comparison is only on the relaxation's coarser k-points. Further pairs were relaxed only with that potential, which puts Mg–Pt (2.84 Å) and Mg–Pt (2.85 Å) higher, though it can misrank them."]}, "run_times": {"this_property": ["The learned potential PET-OMat, relaxations of a supercell with an antisite pair (56 atoms, 4 defect positions): 22 s on 16 vCPUs (Intel Xeon).", "r²SCAN relaxation in a fixed cell, 3 runs (56 atoms, 3×3×3 k-mesh): from 67 s (4 steps) to 93 s (5 steps) on 16 vCPUs (AMD EPYC), summing to 4.0 min.", "r²SCAN single point, 6 runs: from 24 s (8 atoms, 1,050 k-points) to 3.6 min (56 atoms, 150 k-points) on 16 vCPUs (AMD EPYC), summing to 12 min.", "r²SCAN single point (8 atoms, 189 k-points): 17 s on 4 vCPUs (AMD EPYC).", "Together these used 4.5 vCPU-hours.", "Its runs, timed or not, include those on the perfect crystal."]}}